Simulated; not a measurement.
{"material": "amorphous Hf₀.₇Mg₀.₃O₁.₇ on 4H-SiC", "family": "amorphous insulators on GaN and silicon carbide", "design": {"channel": "4H-SiC", "host": "Hf", "guest": "Mg", "share": 0.3, "nitrogen": 0}, "what": "one periodic stack of amorphous Hf₀.₇Mg₀.₃O₁.₇ and 4H-SiC(0001), with two interfaces", "formula": "Hf26Mg11C120H24O75Si120", "method": "Quenched from the melt with the learned potential PET-MAD, and partly relaxed in r²SCAN with the channel's inner planes held. The barriers use this stack's line-up, HSE06 edges for the channel, and dielectric-dependent PBE0 edges for the vibrating glass. The channel is two mirrored halves, whose backs are capped with hydrogen and face each other across a gap.", "check_against_measurements": {"summary": "Barriers for holes were compared with 18 photoemission values from three groups, mostly of simple oxides on GaN. A change of insulator within one group's values was 0.63 eV off, against 1.03 eV for predicting no change, but among the metal oxides alone it was hardly better than predicting no change. Barriers for electrons failed the same check (1.6 eV off, no better than no change), and oxynitrides, the interface's own dipole and the other properties are unchecked.", "properties": {"barrier for holes": {"bar": "missed, with an error in a change of 0.63 eV, where 0.5 was allowed and predicting no change gives 1.03", "least_change_taken_as_resolved": "0.65 eV"}}, "failed": {"barrier for electrons": "an error in a change of 1.63 eV, against a bar of 0.50 and 1.60 for predicting no change"}}, "known_limit": "Against 12 measured cases on GaN and SiC, ten of this method's conduction edges were within about 0.8 eV, as often high as low. MgO's was about 3 eV too low, and that of an oxide of Al and Ti 1.5 eV too high. So a change in the barrier for electrons between insulators was no better than predicting none.", "caveats": ["By our own rule, a cell is partly crystallised if its cations' strongest Bragg peak is over half a perfect crystal's. Glassy ones have 0.15 to 0.4 of it, and some lie between.", "The hybrid's gaps of these glasses can miss those of real films by about 2 eV either way. Silica's is 9.9 eV against a measured 8.9 (Afanas'ev and Stesmans, 2000), and MgO's barriers on GaN are 2.3 eV for holes and 0.1 for electrons, against a measured 1.2 and 2.8 (Supardan and colleagues, 2019)."], "against_photoemission": "This very pair wasn't compared. In the check's HfO₂ on 4H-SiC, the insulator's conduction edge over the channel's valence edge is 0.23 eV above one group's measured value, and the barrier for holes is 0.57 eV above one group's measured value. This design may miss by another amount.", "quench_ps": 13.8, "partly_crystallised": false, "strongest_bragg_peak_of_the_cations": 0.261, "barriers_ev": {"electrons": 0.816, "holes": 2.136}, "r2scan_gap_at_one_k_point_ev": 2.775, "largest_force_left_ev_angstrom": 0.089, "structure_from_learned_potential": {"lattice_angstrom": [[9.228, 5.328, 0.0], [-9.228, 5.328, 0.0], [0.0, 0.0, 43.889]], "sites_fractional": [["Si", 0.9986, 0.5029, 0.6249], ["Si", 0.1637, 0.835, 0.6242], ["Si", 0.9975, 0.0017, 0.6257], ["Si", 0.1643, 0.3353, 0.6247], ["Si", 0.3327, 0.6717, 0.6234], ["Si", 0.3342, 0.1732, 0.6261], ["Si", 0.4983, 0.5041, 0.6244], ["Si", 0.6677, 0.8362, 0.6244], ["Si", 0.5001, 0.0035, 0.6242], ["Si", 0.6679, 0.3353, 0.6237], ["Si", 0.833, 0.6699, 0.6262], ["Si", 0.8304, 0.1682, 0.6235], ["C", 0.166, 0.6696, 0.6097], ["C", 0.3324, 0.004, 0.6112], ["C", 0.1657, 0.1685, 0.6112], ["C", 0.3313, 0.5027, 0.6103], ["C", 0.5007, 0.8368, 0.6102], ["C", 0.4997, 0.3375, 0.6106], ["C", 0.6662, 0.6685, 0.6107], ["C", 0.8328, 0.0015, 0.61], ["C", 0.6646, 0.1671, 0.6092], ["C", 0.8333, 0.5039, 0.6104], ["C", 0.9985, 0.8362, 0.6107], ["C", 0.999, 0.3358, 0.6102], ["Si", 0.1663, 0.667, 0.5669], ["Si", 0.3331, 0.0011, 0.5675], ["Si", 0.1664, 0.1666, 0.5676], ["Si", 0.3327, 0.5002, 0.5671], ["Si", 0.5004, 0.8342, 0.567], ["Si", 0.4998, 0.3341, 0.5673], ["Si", 0.6668, 0.6667, 0.5674], ["Si", 0.8334, 0.9999, 0.5671], ["Si", 0.6661, 0.1664, 0.5667], ["Si", 0.8334, 0.501, 0.5674], ["Si", 0.9995, 0.8338, 0.5674], ["Si", 1.0, 0.3339, 0.5672], ["C", 0.1667, 0.5, 0.5528], ["C", 0.3333, 0.8333, 0.5528], ["C", 0.1667, 1.0, 0.5528], ["C", 0.3333, 0.3333, 0.5528], ["C", 0.5, 0.6667, 0.5528], ["C", 0.5, 0.1667, 0.5528], ["C", 0.6667, 0.5, 0.5528], ["C", 0.8333, 0.8333, 0.5528], ["C", 0.6667, 1.0, 0.5528], ["C", 0.8333, 0.3333, 0.5528], ["C", 0.0, 0.6667, 0.5528], ["C", 0.0, 0.1667, 0.5528], ["Si", 0.1667, 0.5, 0.5097], ["Si", 0.3333, 0.8333, 0.5097], ["Si", 0.1667, 1.0, 0.5097], ["Si", 0.3333, 0.3333, 0.5097], ["Si", 0.5, 0.6667, 0.5097], ["Si", 0.5, 0.1667, 0.5097], ["Si", 0.6667, 0.5, 0.5097], ["Si", 0.8333, 0.8333, 0.5097], ["Si", 0.6667, 1.0, 0.5097], ["Si", 0.8333, 0.3333, 0.5097], ["Si", 0.0, 0.6667, 0.5097], ["Si", 0.0, 0.1667, 0.5097], ["C", 0.1667, 0.6667, 0.4953], ["C", 0.3333, 0.0, 0.4953], ["C", 0.1667, 0.1667, 0.4953], ["C", 0.3333, 0.5, 0.4953], ["C", 0.5, 0.8333, 0.4953], ["C", 0.5, 0.3333, 0.4953], ["C", 0.6667, 0.6667, 0.4953], ["C", 0.8333, 0.0, 0.4953], ["C", 0.6667, 0.1667, 0.4953], ["C", 0.8333, 0.5, 0.4953], ["C", 0.0, 0.8333, 0.4953], ["C", 0.0, 0.3333, 0.4953], ["Si", 0.1667, 0.6667, 0.4523], ["Si", 0.3333, 0.0, 0.4523], ["Si", 0.1667, 0.1667, 0.4523], ["Si", 0.3333, 0.5, 0.4523], ["Si", 0.5, 0.8333, 0.4523], ["Si", 0.5, 0.3333, 0.4523], ["Si", 0.6667, 0.6667, 0.4523], ["Si", 0.8333, 0.0, 0.4523], ["Si", 0.6667, 0.1667, 0.4523], ["Si", 0.8333, 0.5, 0.4523], ["Si", 0.0, 0.8333, 0.4523], ["Si", 0.0, 0.3333, 0.4523], ["C", 1.0, 0.5, 0.4381], ["C", 0.1667, 0.8333, 0.4381], ["C", 0.0, 0.0, 0.4381], ["C", 0.1667, 0.3333, 0.4381], ["C", 0.3333, 0.6667, 0.4381], ["C", 0.3333, 0.1667, 0.4381], ["C", 0.5, 0.5, 0.4381], ["C", 0.6667, 0.8333, 0.4381], ["C", 0.5, 1.0, 0.4381], ["C", 0.6667, 0.3333, 0.4381], ["C", 0.8333, 0.6667, 0.4381], ["C", 0.8333, 0.1667, 0.4381], ["Si", 1.0, 0.5, 0.3949], ["Si", 0.1667, 0.8333, 0.3949], ["Si", 0.0, 0.0, 0.3949], ["Si", 0.1667, 0.3333, 0.3949], ["Si", 0.3333, 0.6667, 0.3949], ["Si", 0.3333, 0.1667, 0.3949], ["Si", 0.5, 0.5, 0.3949], ["Si", 0.6667, 0.8333, 0.3949], ["Si", 0.5, 1.0, 0.3949], ["Si", 0.6667, 0.3333, 0.3949], ["Si", 0.8333, 0.6667, 0.3949], ["Si", 0.8333, 0.1667, 0.3949], ["C", 0.1667, 0.6667, 0.3806], ["C", 0.3333, 0.0, 0.3806], ["C", 0.1667, 0.1667, 0.3806], ["C", 0.3333, 0.5, 0.3806], ["C", 0.5, 0.8333, 0.3806], ["C", 0.5, 0.3333, 0.3806], ["C", 0.6667, 0.6667, 0.3806], ["C", 0.8333, 0.0, 0.3806], ["C", 0.6667, 0.1667, 0.3806], ["C", 0.8333, 0.5, 0.3806], ["C", 0.0, 0.8333, 0.3806], ["C", 0.0, 0.3333, 0.3806], ["H", 0.1667, 0.6667, 0.3562], ["H", 0.3333, 0.0, 0.3562], ["H", 0.1667, 0.1667, 0.3562], ["H", 0.3333, 0.5, 0.3562], ["H", 0.5, 0.8333, 0.3562], ["H", 0.5, 0.3333, 0.3562], ["H", 0.6667, 0.6667, 0.3562], ["H", 0.8333, 0.0, 0.3562], ["H", 0.6667, 0.1667, 0.3562], ["H", 0.8333, 0.5, 0.3562], ["H", 0.0, 0.8333, 0.3562], ["H", 0.0, 0.3333, 0.3562], ["Si", 0.9983, 0.5003, 0.9985], ["Si", 0.1686, 0.8347, 0.9992], ["Si", 0.0008, 0.0032, 0.0001], ["Si", 0.1693, 0.3352, 0.9997], ["Si", 0.3382, 0.6654, 0.9968], ["Si", 0.332, 0.1631, 0.001], ["Si", 0.4961, 0.4961, 0.0011], ["Si", 0.6654, 0.8324, 0.0024], ["Si", 0.4981, 0.999, 0.9996], ["Si", 0.6654, 0.3313, 0.001], ["Si", 0.8314, 0.6668, 0.0009], ["Si", 0.8306, 0.1657, 0.9992], ["C", 0.1677, 0.6657, 0.0117], ["C", 0.3325, 0.9972, 0.0149], ["C", 0.1667, 0.1672, 0.0142], ["C", 0.3333, 0.5009, 0.0146], ["C", 0.4987, 0.8333, 0.0141], ["C", 0.4989, 0.331, 0.0148], ["C", 0.6651, 0.6644, 0.0149], ["C", 0.8335, 0.0014, 0.0145], ["C", 0.6649, 0.1647, 0.0142], ["C", 0.8336, 0.5008, 0.0141], ["C", 0.0006, 0.8339, 0.0135], ["C", 0.9992, 0.3338, 0.0128], ["Si", 0.1671, 0.6663, 0.0563], ["Si", 0.3332, 0.9991, 0.0576], ["Si", 0.1666, 0.1669, 0.0574], ["Si", 0.3332, 0.5006, 0.0573], ["Si", 0.4991, 0.8332, 0.0572], ["Si", 0.4996, 0.3328, 0.0577], ["Si", 0.6663, 0.666, 0.0579], ["Si", 0.8336, 0.0009, 0.0575], ["Si", 0.6661, 0.1659, 0.0573], ["Si", 0.8338, 0.5003, 0.0574], ["Si", 0.0004, 0.8335, 0.0572], ["Si", 0.9999, 0.3338, 0.0567], ["C", 0.1667, 0.5, 0.0716], ["C", 0.3333, 0.8333, 0.0716], ["C", 0.1667, 1.0, 0.0716], ["C", 0.3333, 0.3333, 0.0716], ["C", 0.5, 0.6667, 0.0716], ["C", 0.5, 0.1667, 0.0716], ["C", 0.6667, 0.5, 0.0716], ["C", 0.8333, 0.8333, 0.0716], ["C", 0.6667, 1.0, 0.0716], ["C", 0.8333, 0.3333, 0.0716], ["C", 0.0, 0.6667, 0.0716], ["C", 0.0, 0.1667, 0.0716], ["Si", 0.1667, 0.5, 0.1147], ["Si", 0.3333, 0.8333, 0.1147], ["Si", 0.1667, 1.0, 0.1147], ["Si", 0.3333, 0.3333, 0.1147], ["Si", 0.5, 0.6667, 0.1147], ["Si", 0.5, 0.1667, 0.1147], ["Si", 0.6667, 0.5, 0.1147], ["Si", 0.8333, 0.8333, 0.1147], ["Si", 0.6667, 1.0, 0.1147], ["Si", 0.8333, 0.3333, 0.1147], ["Si", 0.0, 0.6667, 0.1147], ["Si", 0.0, 0.1667, 0.1147], ["C", 0.1667, 0.6667, 0.1291], ["C", 0.3333, 0.0, 0.1291], ["C", 0.1667, 0.1667, 0.1291], ["C", 0.3333, 0.5, 0.1291], ["C", 0.5, 0.8333, 0.1291], ["C", 0.5, 0.3333, 0.1291], ["C", 0.6667, 0.6667, 0.1291], ["C", 0.8333, 0.0, 0.1291], ["C", 0.6667, 0.1667, 0.1291], ["C", 0.8333, 0.5, 0.1291], ["C", 0.0, 0.8333, 0.1291], ["C", 0.0, 0.3333, 0.1291], ["Si", 0.1667, 0.6667, 0.1721], ["Si", 0.3333, 0.0, 0.1721], ["Si", 0.1667, 0.1667, 0.1721], ["Si", 0.3333, 0.5, 0.1721], ["Si", 0.5, 0.8333, 0.1721], ["Si", 0.5, 0.3333, 0.1721], ["Si", 0.6667, 0.6667, 0.1721], ["Si", 0.8333, 0.0, 0.1721], ["Si", 0.6667, 0.1667, 0.1721], ["Si", 0.8333, 0.5, 0.1721], ["Si", 0.0, 0.8333, 0.1721], ["Si", 0.0, 0.3333, 0.1721], ["C", 1.0, 0.5, 0.1863], ["C", 0.1667, 0.8333, 0.1863], ["C", 0.0, 0.0, 0.1863], ["C", 0.1667, 0.3333, 0.1863], ["C", 0.3333, 0.6667, 0.1863], ["C", 0.3333, 0.1667, 0.1863], ["C", 0.5, 0.5, 0.1863], ["C", 0.6667, 0.8333, 0.1863], ["C", 0.5, 1.0, 0.1863], ["C", 0.6667, 0.3333, 0.1863], ["C", 0.8333, 0.6667, 0.1863], ["C", 0.8333, 0.1667, 0.1863], ["Si", 1.0, 0.5, 0.2295], ["Si", 0.1667, 0.8333, 0.2295], ["Si", 0.0, 0.0, 0.2295], ["Si", 0.1667, 0.3333, 0.2295], ["Si", 0.3333, 0.6667, 0.2295], ["Si", 0.3333, 0.1667, 0.2295], ["Si", 0.5, 0.5, 0.2295], ["Si", 0.6667, 0.8333, 0.2295], ["Si", 0.5, 1.0, 0.2295], ["Si", 0.6667, 0.3333, 0.2295], ["Si", 0.8333, 0.6667, 0.2295], ["Si", 0.8333, 0.1667, 0.2295], ["C", 0.1667, 0.6667, 0.2438], ["C", 0.3333, 0.0, 0.2438], ["C", 0.1667, 0.1667, 0.2438], ["C", 0.3333, 0.5, 0.2438], ["C", 0.5, 0.8333, 0.2438], ["C", 0.5, 0.3333, 0.2438], ["C", 0.6667, 0.6667, 0.2438], ["C", 0.8333, 0.0, 0.2438], ["C", 0.6667, 0.1667, 0.2438], ["C", 0.8333, 0.5, 0.2438], ["C", 0.0, 0.8333, 0.2438], ["C", 0.0, 0.3333, 0.2438], ["H", 0.1667, 0.6667, 0.2682], ["H", 0.3333, 0.0, 0.2682], ["H", 0.1667, 0.1667, 0.2682], ["H", 0.3333, 0.5, 0.2682], ["H", 0.5, 0.8333, 0.2682], ["H", 0.5, 0.3333, 0.2682], ["H", 0.6667, 0.6667, 0.2682], ["H", 0.8333, 0.0, 0.2682], ["H", 0.6667, 0.1667, 0.2682], ["H", 0.8333, 0.5, 0.2682], ["H", 0.0, 0.8333, 0.2682], ["H", 0.0, 0.3333, 0.2682], ["O", 0.2544, 0.7836, 0.8437], ["O", 0.881, 0.747, 0.9057], ["Hf", 0.3783, 0.4912, 0.8228], ["Mg", 0.7923, 0.0308, 0.7602], ["Hf", 0.9575, 0.1517, 0.6907], ["O", 0.0861, 0.6695, 0.8967], ["O", 0.8447, 0.5304, 0.7275], ["Mg", 0.4155, 0.2755, 0.7835], ["Mg", 0.146, 0.4916, 0.6869], ["O", 0.3909, 0.8687, 0.9062], ["O", 0.8407, 0.6809, 0.6632], ["O", 0.3283, 0.1432, 0.9643], ["Hf", 0.3279, 0.0083, 0.9338], ["Hf", 0.5686, 0.8448, 0.8093], ["O", 0.1989, 0.7564, 0.7731], ["Mg", 0.6484, 0.4848, 0.9404], ["O", 0.0103, 0.8248, 0.7193], ["Hf", 0.5686, 0.3703, 0.8776], ["O", 0.5822, 0.9778, 0.7759], ["Hf", 0.3305, 0.4127, 0.9301], ["O", 0.4924, 0.4848, 0.9639], ["O", 0.2593, 0.5126, 0.9005], ["O", 0.9896, 0.9986, 0.9626], ["O", 0.7692, 0.9046, 0.8016], ["O", 0.3988, 0.2759, 0.9131], ["Hf", 0.0202, 0.7902, 0.8681], ["O", 0.3386, 0.684, 0.6615], ["O", 0.6372, 0.3389, 0.7735], ["O", 0.0026, 0.3305, 0.7155], ["O", 0.16, 0.663, 0.714], ["O", 0.665, 0.315, 0.8343], ["Hf", 0.0845, 0.3363, 0.8742], ["O", 0.3224, 0.5196, 0.7097], ["O", 0.1694, 0.9665, 0.9031], ["O", 0.8273, 0.2263, 0.7797], ["O", 0.5425, 0.4834, 0.8035], ["Hf", 0.8311, 0.8528, 0.9381], ["O", 0.5137, 0.7036, 0.8488], ["O", 0.9861, 0.0031, 0.6633], ["Hf", 0.2864, 0.649, 0.7503], ["O", 0.3613, 0.0212, 0.7124], ["O", 0.6541, 0.6668, 0.7167], ["O", 0.1678, 0.9858, 0.8441], ["O", 0.3444, 0.193, 0.6636], ["O", 0.9536, 0.6369, 0.8366], ["O", 0.4107, 0.0957, 0.8036], ["Hf", 0.1691, 0.2733, 0.7581], ["O", 0.1635, 0.3358, 0.6625], ["Mg", 0.8449, 0.8295, 0.6933], ["Mg", 0.0063, 0.6835, 0.9365], ["O", 0.9322, 0.521, 0.784], ["O", 0.6679, 0.8286, 0.965], ["Mg", 0.2458, 0.9623, 0.7792], ["O", 0.3591, 0.6683, 0.9601], ["O", 0.9953, 0.1141, 0.7774], ["O", 0.5377, 0.3476, 0.7083], ["O", 0.7184, 0.3976, 0.9084], ["O", 0.8219, 0.1723, 0.9617], ["O", 0.2496, 0.1225, 0.7591], ["O", 0.1849, 0.3433, 0.963], ["Hf", 0.232, 0.1548, 0.8778], ["O", 0.6889, 0.5579, 0.854], ["O", 0.8755, 0.8519, 0.8524], ["Hf", 0.6284, 0.5, 0.7432], ["O", 0.6702, 0.3209, 0.66], ["O", 0.7767, 0.6462, 0.7743], ["Hf", 0.8839, 0.3703, 0.7458], ["Hf", 0.6394, 0.1734, 0.798], ["Mg", 0.1778, 0.0247, 0.7192], ["Hf", 0.6784, 0.7212, 0.8756], ["Hf", 0.9812, 0.9961, 0.8151], ["O", 0.0631, 0.165, 0.8496], ["O", 0.1717, 0.8413, 0.9604], ["Hf", 0.5663, 0.1862, 0.6935], ["O", 0.257, 0.3151, 0.7999], ["O", 0.3728, 0.357, 0.8575], ["Hf", 0.976, 0.7095, 0.7586], ["O", 0.8271, 0.1635, 0.6604], ["O", 0.4868, 0.9925, 0.9615], ["O", 0.6747, 0.3378, 0.9638], ["O", 0.4057, 0.6609, 0.7899], ["O", 0.0065, 0.5126, 0.6618], ["O", 0.1591, 0.1966, 0.7122], ["O", 0.8391, 0.9936, 0.7184], ["Hf", 0.3545, 0.3483, 0.6945], ["O", 0.9166, 0.3098, 0.8959], ["O", 0.4825, 0.5109, 0.6624], ["Mg", 0.5183, 0.8424, 0.9387], ["Hf", 0.3815, 0.9986, 0.8436], ["O", 0.5704, 0.0065, 0.8346], ["Hf", 0.7527, 0.5131, 0.8127], ["Mg", 0.1049, 0.6099, 0.814], ["O", 0.6651, 0.8274, 0.6619], ["Hf", 0.2679, 0.6887, 0.8828], ["O", 0.4492, 0.7996, 0.7189], ["O", 0.5653, 0.5497, 0.9052], ["O", 0.1837, 0.5055, 0.843], ["Mg", 0.9717, 0.6442, 0.6887], ["O", 0.1612, 0.8262, 0.6618], ["O", 0.0373, 0.875, 0.7893], ["Hf", 0.3178, 0.844, 0.6903], ["O", 0.4929, 0.0008, 0.6624], ["O", 0.4069, 0.4018, 0.7467], ["O", 0.7113, 0.2125, 0.723], ["O", 0.1481, 0.242, 0.9057], ["Hf", 0.8322, 0.3273, 0.9345], ["O", 0.4331, 0.1407, 0.8754], ["O", 0.1387, 0.4547, 0.7639], ["Hf", 0.5132, 0.6904, 0.6913], ["O", 0.6954, 0.8661, 0.9079], ["O", 0.9802, 0.501, 0.9595], ["O", 0.8269, 0.6709, 0.962]]}, "structure_after_r2scan": {"lattice_angstrom": [[9.228, 5.328, 0.0], [-9.228, 5.328, 0.0], [0.0, 0.0, 43.889]], "sites_fractional": [["Si", 0.9994, 0.5, 0.6247], ["Si", 0.1645, 0.8319, 0.6243], ["Si", 0.9986, 0.9991, 0.6253], ["Si", 0.1648, 0.3321, 0.6243], ["Si", 0.3334, 0.6687, 0.6232], ["Si", 0.3342, 0.1697, 0.6256], ["Si", 0.4989, 0.5011, 0.6241], ["Si", 0.6684, 0.8335, 0.6241], ["Si", 0.5002, 0.0003, 0.624], ["Si", 0.6683, 0.3325, 0.6237], ["Si", 0.8338, 0.6669, 0.626], ["Si", 0.8309, 0.1653, 0.6235], ["C", 0.1667, 0.6671, 0.6097], ["C", 0.3327, 0.0012, 0.6111], ["C", 0.1662, 0.166, 0.6109], ["C", 0.3318, 0.5002, 0.6102], ["C", 0.5014, 0.8343, 0.6102], ["C", 0.5004, 0.3349, 0.6106], ["C", 0.6668, 0.666, 0.6106], ["C", 0.8334, 0.9992, 0.6099], ["C", 0.6651, 0.1648, 0.6093], ["C", 0.8336, 0.5011, 0.6105], ["C", 0.9995, 0.8338, 0.6107], ["C", 0.9993, 0.3331, 0.6102], ["Si", 0.1665, 0.6666, 0.567], ["Si", 0.333, 0.0004, 0.5675], ["Si", 0.1664, 0.1662, 0.5675], ["Si", 0.3327, 0.4998, 0.567], ["Si", 0.5005, 0.8338, 0.567], ["Si", 0.5, 0.3337, 0.5673], ["Si", 0.667, 0.6663, 0.5674], ["Si", 0.8334, 0.9995, 0.5671], ["Si", 0.6662, 0.166, 0.5668], ["Si", 0.8335, 0.5005, 0.5674], ["Si", 0.9998, 0.8334, 0.5675], ["Si", 0.9999, 0.3334, 0.5672], ["C", 0.1667, 0.5, 0.5528], ["C", 0.3333, 0.8333, 0.5528], ["C", 0.1667, 1.0, 0.5528], ["C", 0.3333, 0.3333, 0.5528], ["C", 0.5, 0.6667, 0.5528], ["C", 0.5, 0.1667, 0.5528], ["C", 0.6667, 0.5, 0.5528], ["C", 0.8333, 0.8333, 0.5528], ["C", 0.6667, 1.0, 0.5528], ["C", 0.8333, 0.3333, 0.5528], ["C", 0.0, 0.6667, 0.5528], ["C", 0.0, 0.1667, 0.5528], ["Si", 0.1667, 0.5, 0.5097], ["Si", 0.3333, 0.8333, 0.5097], ["Si", 0.1667, 1.0, 0.5097], ["Si", 0.3333, 0.3333, 0.5097], ["Si", 0.5, 0.6667, 0.5097], ["Si", 0.5, 0.1667, 0.5097], ["Si", 0.6667, 0.5, 0.5097], ["Si", 0.8333, 0.8333, 0.5097], ["Si", 0.6667, 1.0, 0.5097], ["Si", 0.8333, 0.3333, 0.5097], ["Si", 0.0, 0.6667, 0.5097], ["Si", 0.0, 0.1667, 0.5097], ["C", 0.1667, 0.6667, 0.4953], ["C", 0.3333, 0.0, 0.4953], ["C", 0.1667, 0.1667, 0.4953], ["C", 0.3333, 0.5, 0.4953], ["C", 0.5, 0.8333, 0.4953], ["C", 0.5, 0.3333, 0.4953], ["C", 0.6667, 0.6667, 0.4953], ["C", 0.8333, 0.0, 0.4953], ["C", 0.6667, 0.1667, 0.4953], ["C", 0.8333, 0.5, 0.4953], ["C", 0.0, 0.8333, 0.4953], ["C", 0.0, 0.3333, 0.4953], ["Si", 0.1667, 0.6667, 0.4523], ["Si", 0.3333, 0.0, 0.4523], ["Si", 0.1667, 0.1667, 0.4523], ["Si", 0.3333, 0.5, 0.4523], ["Si", 0.5, 0.8333, 0.4523], ["Si", 0.5, 0.3333, 0.4523], ["Si", 0.6667, 0.6667, 0.4523], ["Si", 0.8333, 0.0, 0.4523], ["Si", 0.6667, 0.1667, 0.4523], ["Si", 0.8333, 0.5, 0.4523], ["Si", 0.0, 0.8333, 0.4523], ["Si", 0.0, 0.3333, 0.4523], ["C", 1.0, 0.5, 0.4381], ["C", 0.1667, 0.8333, 0.4381], ["C", 0.0, 0.0, 0.4381], ["C", 0.1667, 0.3333, 0.4381], ["C", 0.3333, 0.6667, 0.4381], ["C", 0.3333, 0.1667, 0.4381], ["C", 0.5, 0.5, 0.4381], ["C", 0.6667, 0.8333, 0.4381], ["C", 0.5, 1.0, 0.4381], ["C", 0.6667, 0.3333, 0.4381], ["C", 0.8333, 0.6667, 0.4381], ["C", 0.8333, 0.1667, 0.4381], ["Si", 1.0, 0.5, 0.3949], ["Si", 0.1667, 0.8333, 0.3949], ["Si", 0.0, 0.0, 0.3949], ["Si", 0.1667, 0.3333, 0.3949], ["Si", 0.3333, 0.6667, 0.3949], ["Si", 0.3333, 0.1667, 0.3949], ["Si", 0.5, 0.5, 0.3949], ["Si", 0.6667, 0.8333, 0.3949], ["Si", 0.5, 1.0, 0.3949], ["Si", 0.6667, 0.3333, 0.3949], ["Si", 0.8333, 0.6667, 0.3949], ["Si", 0.8333, 0.1667, 0.3949], ["C", 0.1667, 0.6667, 0.3806], ["C", 0.3333, 0.0, 0.3806], ["C", 0.1667, 0.1667, 0.3806], ["C", 0.3333, 0.5, 0.3806], ["C", 0.5, 0.8333, 0.3806], ["C", 0.5, 0.3333, 0.3806], ["C", 0.6667, 0.6667, 0.3806], ["C", 0.8333, 0.0, 0.3806], ["C", 0.6667, 0.1667, 0.3806], ["C", 0.8333, 0.5, 0.3806], ["C", 0.0, 0.8333, 0.3806], ["C", 0.0, 0.3333, 0.3806], ["H", 0.1667, 0.6667, 0.3562], ["H", 0.3333, 0.0, 0.3562], ["H", 0.1667, 0.1667, 0.3562], ["H", 0.3333, 0.5, 0.3562], ["H", 0.5, 0.8333, 0.3562], ["H", 0.5, 0.3333, 0.3562], ["H", 0.6667, 0.6667, 0.3562], ["H", 0.8333, 0.0, 0.3562], ["H", 0.6667, 0.1667, 0.3562], ["H", 0.8333, 0.5, 0.3562], ["H", 0.0, 0.8333, 0.3562], ["H", 0.0, 0.3333, 0.3562], ["Si", 0.9993, 0.5006, 0.9989], ["Si", 0.1691, 0.8355, 0.9991], ["Si", 0.0003, 0.002, 0.0001], ["Si", 0.1703, 0.3348, 0.9993], ["Si", 0.338, 0.6667, 0.997], ["Si", 0.331, 0.1634, 0.0014], ["Si", 0.4969, 0.4954, 0.0006], ["Si", 0.6658, 0.8323, 0.0022], ["Si", 0.4989, 0.0001, 0.9995], ["Si", 0.6667, 0.331, 0.001], ["Si", 0.8317, 0.6662, 0.0011], ["Si", 0.8311, 0.165, 0.9995], ["C", 0.1679, 0.6665, 0.012], ["C", 0.3331, 0.9981, 0.0148], ["C", 0.1657, 0.1668, 0.0144], ["C", 0.334, 0.5008, 0.0142], ["C", 0.4997, 0.8343, 0.0141], ["C", 0.4996, 0.3307, 0.0147], ["C", 0.6649, 0.664, 0.0147], ["C", 0.8337, 0.0007, 0.0145], ["C", 0.6656, 0.1646, 0.0144], ["C", 0.8341, 0.5007, 0.0143], ["C", 0.0007, 0.8336, 0.0136], ["C", 0.0003, 0.3338, 0.0127], ["Si", 0.167, 0.6664, 0.0563], ["Si", 0.3333, 0.9991, 0.0575], ["Si", 0.1662, 0.1667, 0.0573], ["Si", 0.3334, 0.5004, 0.057], ["Si", 0.4994, 0.8335, 0.0571], ["Si", 0.4997, 0.3327, 0.0575], ["Si", 0.666, 0.6657, 0.0577], ["Si", 0.8336, 0.0007, 0.0574], ["Si", 0.6661, 0.1657, 0.0573], ["Si", 0.8338, 0.5003, 0.0574], ["Si", 0.0004, 0.8334, 0.0571], ["Si", 0.0002, 0.3337, 0.0566], ["C", 0.1667, 0.5, 0.0716], ["C", 0.3333, 0.8333, 0.0716], ["C", 0.1667, 1.0, 0.0716], ["C", 0.3333, 0.3333, 0.0716], ["C", 0.5, 0.6667, 0.0716], ["C", 0.5, 0.1667, 0.0716], ["C", 0.6667, 0.5, 0.0716], ["C", 0.8333, 0.8333, 0.0716], ["C", 0.6667, 1.0, 0.0716], ["C", 0.8333, 0.3333, 0.0716], ["C", 0.0, 0.6667, 0.0716], ["C", 0.0, 0.1667, 0.0716], ["Si", 0.1667, 0.5, 0.1147], ["Si", 0.3333, 0.8333, 0.1147], ["Si", 0.1667, 1.0, 0.1147], ["Si", 0.3333, 0.3333, 0.1147], ["Si", 0.5, 0.6667, 0.1147], ["Si", 0.5, 0.1667, 0.1147], ["Si", 0.6667, 0.5, 0.1147], ["Si", 0.8333, 0.8333, 0.1147], ["Si", 0.6667, 1.0, 0.1147], ["Si", 0.8333, 0.3333, 0.1147], ["Si", 0.0, 0.6667, 0.1147], ["Si", 0.0, 0.1667, 0.1147], ["C", 0.1667, 0.6667, 0.1291], ["C", 0.3333, 0.0, 0.1291], ["C", 0.1667, 0.1667, 0.1291], ["C", 0.3333, 0.5, 0.1291], ["C", 0.5, 0.8333, 0.1291], ["C", 0.5, 0.3333, 0.1291], ["C", 0.6667, 0.6667, 0.1291], ["C", 0.8333, 0.0, 0.1291], ["C", 0.6667, 0.1667, 0.1291], ["C", 0.8333, 0.5, 0.1291], ["C", 0.0, 0.8333, 0.1291], ["C", 0.0, 0.3333, 0.1291], ["Si", 0.1667, 0.6667, 0.1721], ["Si", 0.3333, 0.0, 0.1721], ["Si", 0.1667, 0.1667, 0.1721], ["Si", 0.3333, 0.5, 0.1721], ["Si", 0.5, 0.8333, 0.1721], ["Si", 0.5, 0.3333, 0.1721], ["Si", 0.6667, 0.6667, 0.1721], ["Si", 0.8333, 0.0, 0.1721], ["Si", 0.6667, 0.1667, 0.1721], ["Si", 0.8333, 0.5, 0.1721], ["Si", 0.0, 0.8333, 0.1721], ["Si", 0.0, 0.3333, 0.1721], ["C", 1.0, 0.5, 0.1863], ["C", 0.1667, 0.8333, 0.1863], ["C", 0.0, 0.0, 0.1863], ["C", 0.1667, 0.3333, 0.1863], ["C", 0.3333, 0.6667, 0.1863], ["C", 0.3333, 0.1667, 0.1863], ["C", 0.5, 0.5, 0.1863], ["C", 0.6667, 0.8333, 0.1863], ["C", 0.5, 1.0, 0.1863], ["C", 0.6667, 0.3333, 0.1863], ["C", 0.8333, 0.6667, 0.1863], ["C", 0.8333, 0.1667, 0.1863], ["Si", 1.0, 0.5, 0.2295], ["Si", 0.1667, 0.8333, 0.2295], ["Si", 0.0, 0.0, 0.2295], ["Si", 0.1667, 0.3333, 0.2295], ["Si", 0.3333, 0.6667, 0.2295], ["Si", 0.3333, 0.1667, 0.2295], ["Si", 0.5, 0.5, 0.2295], ["Si", 0.6667, 0.8333, 0.2295], ["Si", 0.5, 1.0, 0.2295], ["Si", 0.6667, 0.3333, 0.2295], ["Si", 0.8333, 0.6667, 0.2295], ["Si", 0.8333, 0.1667, 0.2295], ["C", 0.1667, 0.6667, 0.2438], ["C", 0.3333, 0.0, 0.2438], ["C", 0.1667, 0.1667, 0.2438], ["C", 0.3333, 0.5, 0.2438], ["C", 0.5, 0.8333, 0.2438], ["C", 0.5, 0.3333, 0.2438], ["C", 0.6667, 0.6667, 0.2438], ["C", 0.8333, 0.0, 0.2438], ["C", 0.6667, 0.1667, 0.2438], ["C", 0.8333, 0.5, 0.2438], ["C", 0.0, 0.8333, 0.2438], ["C", 0.0, 0.3333, 0.2438], ["H", 0.1667, 0.6667, 0.2682], ["H", 0.3333, 0.0, 0.2682], ["H", 0.1667, 0.1667, 0.2682], ["H", 0.3333, 0.5, 0.2682], ["H", 0.5, 0.8333, 0.2682], ["H", 0.5, 0.3333, 0.2682], ["H", 0.6667, 0.6667, 0.2682], ["H", 0.8333, 0.0, 0.2682], ["H", 0.6667, 0.1667, 0.2682], ["H", 0.8333, 0.5, 0.2682], ["H", 0.0, 0.8333, 0.2682], ["H", 0.0, 0.3333, 0.2682], ["O", 0.2473, 0.7626, 0.8465], ["O", 0.8856, 0.7397, 0.906], ["Hf", 0.3838, 0.4789, 0.8237], ["Mg", 0.8005, 0.018, 0.7605], ["Hf", 0.9595, 0.1468, 0.6902], ["O", 0.083, 0.6507, 0.8983], ["O", 0.8476, 0.5211, 0.7267], ["Mg", 0.4231, 0.2653, 0.7836], ["Mg", 0.1484, 0.487, 0.6864], ["O", 0.3936, 0.8609, 0.9058], ["O", 0.8424, 0.6762, 0.663], ["O", 0.3219, 0.1477, 0.9646], ["Hf", 0.3347, 0.0177, 0.934], ["Hf", 0.5772, 0.8298, 0.8084], ["O", 0.2049, 0.7434, 0.7732], ["Mg", 0.6562, 0.48, 0.94], ["O", 0.0133, 0.8162, 0.7192], ["Hf", 0.5762, 0.3543, 0.8768], ["O", 0.5885, 0.9609, 0.7751], ["Hf", 0.3319, 0.3843, 0.9299], ["O", 0.4961, 0.4802, 0.9632], ["O", 0.2641, 0.4942, 0.9021], ["O", 0.9883, 0.9946, 0.9626], ["O", 0.778, 0.8905, 0.801], ["O", 0.4042, 0.2412, 0.9132], ["Hf", 0.0258, 0.7743, 0.8676], ["O", 0.3404, 0.6786, 0.6614], ["O", 0.64, 0.3255, 0.7727], ["O", 0.0037, 0.3265, 0.7143], ["O", 0.162, 0.6549, 0.7143], ["O", 0.6802, 0.3007, 0.833], ["Hf", 0.0917, 0.3206, 0.8753], ["O", 0.3253, 0.5124, 0.7093], ["O", 0.1783, 0.953, 0.9015], ["O", 0.8306, 0.2122, 0.7784], ["O", 0.5475, 0.4664, 0.8056], ["Hf", 0.8319, 0.8472, 0.9381], ["O", 0.527, 0.6896, 0.8478], ["O", 0.9895, 0.0002, 0.6631], ["Hf", 0.2925, 0.6367, 0.75], ["O", 0.3627, 0.0123, 0.7126], ["O", 0.657, 0.6593, 0.7164], ["O", 0.1693, 0.968, 0.8424], ["O", 0.343, 0.1862, 0.6632], ["O", 0.9591, 0.6222, 0.836], ["O", 0.414, 0.0772, 0.8023], ["Hf", 0.1775, 0.2646, 0.759], ["O", 0.1644, 0.3302, 0.6623], ["Mg", 0.8484, 0.8237, 0.693], ["Mg", 0.0136, 0.6859, 0.9371], ["O", 0.9375, 0.5092, 0.7833], ["O", 0.67, 0.8295, 0.9648], ["Mg", 0.2557, 0.952, 0.7757], ["O", 0.358, 0.675, 0.9607], ["O", 0.0034, 0.1035, 0.7778], ["O", 0.5339, 0.3367, 0.7082], ["O", 0.7227, 0.3831, 0.9082], ["O", 0.8232, 0.1687, 0.962], ["O", 0.2581, 0.1165, 0.7581], ["O", 0.188, 0.3401, 0.9625], ["Hf", 0.237, 0.1376, 0.8751], ["O", 0.6995, 0.5422, 0.8544], ["O", 0.8807, 0.8343, 0.8518], ["Hf", 0.6327, 0.4916, 0.7424], ["O", 0.6694, 0.3162, 0.6601], ["O", 0.7804, 0.6324, 0.7742], ["Hf", 0.8844, 0.3592, 0.745], ["Hf", 0.6426, 0.1585, 0.7969], ["Mg", 0.1793, 0.0182, 0.7181], ["Hf", 0.6854, 0.7045, 0.8756], ["Hf", 0.9892, 0.9821, 0.8145], ["O", 0.0681, 0.1495, 0.8497], ["O", 0.1738, 0.8454, 0.9608], ["Hf", 0.566, 0.1783, 0.693], ["O", 0.2639, 0.3014, 0.8008], ["O", 0.3768, 0.3475, 0.8593], ["Hf", 0.9814, 0.6981, 0.7582], ["O", 0.8278, 0.1582, 0.6604], ["O", 0.4883, 0.9967, 0.9613], ["O", 0.6798, 0.3357, 0.9639], ["O", 0.4092, 0.6467, 0.7902], ["O", 0.0084, 0.508, 0.6615], ["O", 0.1616, 0.1915, 0.7123], ["O", 0.8458, 0.9879, 0.7181], ["Hf", 0.3545, 0.3414, 0.6936], ["O", 0.9263, 0.2968, 0.8976], ["O", 0.4839, 0.5053, 0.6621], ["Mg", 0.5181, 0.8404, 0.9388], ["Hf", 0.3822, 0.9755, 0.842], ["O", 0.5721, 0.9875, 0.8335], ["Hf", 0.7592, 0.4989, 0.8123], ["Mg", 0.1093, 0.5928, 0.8141], ["O", 0.6663, 0.8233, 0.6618], ["Hf", 0.2671, 0.673, 0.8857], ["O", 0.4514, 0.7909, 0.7187], ["O", 0.565, 0.5252, 0.9044], ["O", 0.1898, 0.4901, 0.8443], ["Mg", 0.9732, 0.6377, 0.6882], ["O", 0.1639, 0.8214, 0.662], ["O", 0.0465, 0.8657, 0.7878], ["Hf", 0.3191, 0.8354, 0.6903], ["O", 0.4925, 0.9948, 0.6623], ["O", 0.4144, 0.4004, 0.7481], ["O", 0.7106, 0.2048, 0.7224], ["O", 0.1557, 0.2204, 0.9056], ["Hf", 0.8415, 0.3259, 0.9352], ["O", 0.4386, 0.133, 0.8695], ["O", 0.1437, 0.4429, 0.7637], ["Hf", 0.5174, 0.6846, 0.6909], ["O", 0.6929, 0.8478, 0.9072], ["O", 0.9841, 0.5018, 0.96], ["O", 0.827, 0.6687, 0.9622]]}, "definitions": "The barrier for holes is the channel's valence edge less the insulator's, and that for electrons is the insulator's conduction edge less the channel's. By our own rule, the glass's valence edge passes over one filled level for every 20 anions, which in oxides usually puts it 0.2 to 0.7 eV under the highest, and with nitrogen can put it further. Its conduction edge passes over up to as many empty levels that are spread over fewer than ten atoms.", "run_times": ["r²SCAN and HSE06 on the channel's crystal (8 atoms): 8 s on 16 vCPUs (Intel Xeon).", "melt, quench and vibrations of the glass with PET-MAD, 6 runs (108 atoms): 838 to 2,374 s each on 4 vCPUs (AMD EPYC, Intel Xeon).", "r²SCAN relaxation of the glass in the DFT code, 6 runs (108 atoms): 96 to 877 s each on 16 vCPUs (AMD EPYC).", "levels of the glass in the DFT code, once with HSE06 and twice with dielectric-dependent PBE0, 6 runs (108 atoms): 447 to 866 s each on 16 vCPUs (AMD EPYC).", "melt and quench of the insulator on the channel with PET-MAD, 10 runs (280 atoms): 1,397 to 1,761 s each on 16 vCPUs (AMD EPYC).", "r²SCAN relaxation of the stack in the DFT code, 10 runs (376 atoms): 265 to 769 s each on 16 vCPUs (AMD EPYC, Intel Xeon)."]}